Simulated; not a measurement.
{"formula": "Sr3P4", "space_group": "Fdd2", "property": "Pockels effect", "method": {"name": "r²SCAN perturbation theory for χ⁽²⁾, the Raman tensors and the Born charges, and r²SCAN+rVV10 finite displacements for the vibrations at Γ, in a clamped cell at 0 K and at low optical frequency", "program": "The DFT code, with our own scripts for combining those by Veithen, Gonze and Ghosez's formula", "known_error": "In our tests on three crystals whose gaps in r²SCAN are under 1.5 eV, CdSe's r was 0.9 times the measured one, GaAs's 1.4 times, and CuCl's had the wrong sign."}, "notes": ["r is in Voigt's notation, with x, y and z along a, b and c. Symmetry gives the entries that aren't listed, and all change sign in the inverted crystal.", "Each largest value is over all polarisations of the light and directions of the field. The field's sense, which isn't given, is the one that makes r positive, and its parts' signs follow that.", "A field E changes the refractive index n by −n³rE/2."], "caution": "The crystal's structure or ground state is in some doubt; see the notes after the results.", "structure": {"cell": {"a": 14.26, "b": 17.33, "c": 5.833}, "sites": [["Sr", "8a", 0, 0, 0], ["Sr", "16b", 0.0022, 0.1684, 0.5048], ["P", "16b", 0.0808, 0.4988, 1.002], ["P", "16b", 0.0915, 0.1726, 0.9948]], "relaxed_in": "r²SCAN+rVV10", "starting_structure": "a measured one from the Crystallography Open Database"}, "values": {"largest_r_pm_per_V": 1.19, "largest_n3r_pm_per_V": 29.6, "largest_n3r_over_the_permittivity_along_the_field_pm_per_V": 2.15, "of_the_largest_r": {"light_polarised": "at θ = 47° from z and φ = 0° from x", "field": "at θ = 64° from z and φ = 0° from x", "electrons_part_pm_per_V": -0.06, "ions_part_pm_per_V": 1.25, "clamped_permittivity_along_the_field": 15.5, "vibrations_that_give_most": [{"frequency_cm-1": 193, "part_pm_per_V": 0.5, "kinetic_energy": "81% on P and 19% on Sr"}, {"frequency_cm-1": 158, "part_pm_per_V": 0.42, "kinetic_energy": "85% on P and 15% on Sr"}, {"frequency_cm-1": 125, "part_pm_per_V": 0.36, "kinetic_energy": "87% on Sr and 13% on P"}]}, "of_the_largest_n3r_over_the_permittivity": {"light_polarised": "along b", "field": "along c", "refractive_index": 2.844, "r_pm_per_V": 1.14, "electrons_part_pm_per_V": 1.19, "ions_part_pm_per_V": -0.05, "clamped_permittivity_along_the_field": 12.2, "vibrations_that_give_most": [{"frequency_cm-1": 215, "part_pm_per_V": 1.56, "kinetic_energy": "88% on P and 12% on Sr"}, {"frequency_cm-1": 181, "part_pm_per_V": -0.94, "kinetic_energy": "66% on P and 34% on Sr"}]}, "r_pm_per_V": {"r23": -1.14, "r51": 1.07, "r13": 0.65, "r33": 0.37, "r42": 0.07}, "electrons_parts_pm_per_V": {"r23": -1.19, "r51": 0.13, "r13": 0.1, "r33": -0.96, "r42": -1.31}, "ions_parts_pm_per_V": {"r23": 0.05, "r51": 0.94, "r13": 0.56, "r33": 1.34, "r42": 1.39}, "refractive_indices_for_light_polarised": {"along a": 3.099, "along b": 2.844, "along c": 2.705}}, "ground_state": {"method": "r²SCAN+rVV10", "program": "dft", "energy_above_hull_meV_per_atom": 0, "magnetic_order": "none"}, "notes_on_the_results": {"notes": ["The electrons' response keeps r²SCAN's own gap, which is about 1.2 eV on its k-mesh, though a mesh can miss the band edges. The cell is clamped, as above its acoustic resonances, so the part that a piezoelectric strain adds is left out.", "The product n³r is largest for about the same light and field as r.", "The remaining notes are on the crystal's structure and ground state.", "At its size, the gap in r²SCAN+rVV10 is typically 20 to 40% too narrow, by our tests, and can be under half the real one."]}, "run_times": {"this_property": ["r²SCAN DFPT Raman tensors and χ⁽²⁾ with their ground state (14 atoms, 24 k-points, 81-point k-mesh for the density and further k-points of its own for the field's response): 5.9 min on 16 vCPUs (AMD EPYC).", "r²SCAN+rVV10 finite-difference Γ-point phonons with their ground state (14 atoms, 81 k-points): 2.1 min on 16 vCPUs (AMD EPYC).", "r²SCAN DFPT permittivity and Born charges with their ground state (14 atoms, 81 k-points, further k-points of its own for the field's response): 36 s on 16 vCPUs (AMD EPYC).", "Together these used 2.3 vCPU-hours."]}}